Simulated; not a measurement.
{"formula": "C2H8CaO6P2", "space_group": "C2/c", "property": "band gap under pressure", "method": {"name": "r²SCAN+rVV10, from cells of slightly less and more volume with the shape and atoms relaxed, at 0 K", "program": "dft", "known_error": "In our tests of r²SCAN on nine mostly stiff crystals without moments, the gap's dE/d ln V was on average 1.0 eV from the measured one and its dE/dP 7 meV per GPa, though a soft crystal's error per GPa can be many times that."}, "notes": ["Its molecules, chains or layers are only weakly bound to one another, so the modulus, and any slope per GPa, is rough.", "The remaining notes are on the crystal's structure and ground state.", "The gap in r²SCAN+rVV10 is typically 20 to 30% too narrow, by our tests."], "values": {"gap_slope_with_pressure_meV_per_GPa": 182, "gap_slope_with_log_volume_eV": -3.23, "least_direct_gap_slope_with_log_volume_eV": -3.89, "hydrostatic_bulk_modulus_GPa": 17.8}, "structure": {"cell": {"a": 19.898, "b": 5.556, "c": 7.246, "beta": 108.25}, "sites": [["Ca", "4e", 0, 0.127, 0.25], ["H", "8f", 0.1021, 0.2922, 0.6336], ["H", "8f", 0.1797, 0.3183, 0.2742], ["H", "8f", 0.1986, 0.0864, 0.1309], ["H", "8f", 0.2269, 0.3851, 0.1071], ["C", "8f", 0.1851, 0.2763, 0.1327], ["P", "8f", 0.103, 0.3263, 0.9459], ["O", "8f", 0.0448, 0.1809, 0.9861], ["O", "8f", 0.0875, 0.4057, 0.4186], ["O", "8f", 0.1172, 0.2087, 0.7627]], "relaxed_in": "r²SCAN+rVV10", "starting_structure": "a calculated one from the Materials Project"}, "ground_state": {"method": "r²SCAN+rVV10", "program": "dft", "energy_above_hull_meV_per_atom": 22, "band_gap_eV": 6.14, "magnetic_order": "none"}, "notes_on_the_results": {"notes": ["With 2% less and more volume (steps of 0.02 in ln V), and the shape and atoms relaxed, the pressure changes by +0.39 and −0.32 GPa, which is a bulk modulus of 17.8 GPa. Each 1% of volume changes a by 0.60%, b by 0.33% and c by 0.01%, and the angles too.", "The r²SCAN+rVV10 gap changes by +66 meV when squeezed and by −63 meV when stretched, so dE/d ln V is −3.23 eV and dE/dP is 181.7 meV per GPa.", "The least direct gap changes by +80 meV when squeezed and by −76 meV when stretched, so its dE/d ln V is −3.89 eV and its dE/dP is 218.7 meV per GPa."]}, "run_times": {"this_property": ["r²SCAN+rVV10 relaxation in a fixed cell, 9 runs (38 atoms, 135 k-points): from 17 s (1 step) to 45 s (8 steps) on 16 vCPUs (AMD EPYC), summing to 4.7 min.", "r²SCAN+rVV10 single point with band energies, 3 runs (38 atoms, 24 k-points, bands at 32 k-points): 6 to 11 s each on 16 vCPUs (AMD EPYC), summing to 28 s.", "Together these used 83 vCPU-minutes."]}}